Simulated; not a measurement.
{"property": "migration barrier of a dopant or an impurity", "host": "Si3N4", "host_structure": "β-phase", "guest": "Ar", "defect": "interstitial Ar", "charge": 0, "unpaired_electrons": 0, "choice_of_charge": "Only this charge was tried. It needn't be the stable one at a given Fermi level.", "definition": "The highest point of the lowest path that was found on which the guest can travel without end in at least one direction, counted from the defect's lowest form (a form is a relaxed local minimum), at a fixed charge and spin. As for diffusion in equilibrium, the path needn't pass through that form, though a guest that starts there has to get out of it first. The guest may take a host atom's site while that atom stays beside it (within 3.3 Å for the lowest form, unless the path has a lower one, and about 4.3 Å on the way, or 0.3 Å more in the larger cell). It leaves out the energy to form the defect, and any trapping at others.", "method": "Plane-wave PAW DFT in our DFT code, on the host's r²SCAN lattice, with the supercell fixed and all atoms free. Forms were relaxed from many starts and joined by climbing-image elastic bands, in r²SCAN at 420 eV, in 126 sites with one mean-value k-point. The search then went on from its low forms and hops in 280 sites with the Γ point. In all it took 51 relaxations and 26 bands in r²SCAN. r²SCAN's barrier is from single points on the deciding structures, at 520 eV with one mean-value k-point. HSE06's adds to each of those the change from r²SCAN to HSE06 in the 126-site cell, where both relaxed the forms and the bands. HSE06 had no search of its own. The barrier has no spin polarisation. Single points at 420 eV, with the searches' k-points, then tested the lowest form and the highest saddle against r²SCAN's triplet and, if that lay under 2.5 eV above, against a start with opposite spins. Warnings about magnetism can come from those. There is no zero-point, thermal, spin–orbit or added dispersion term.", "known_errors": "Against measured barriers of interstitials, r²SCAN missed 13 in covalent semiconductors, mostly silicon, by 0.11 eV on average (at worst 0.75 too low); 5 of H, Li and He in TiO₂, SnO₂ and In₂O₃ by 0.42 eV on average (at worst 1.15 too low); and 10 loosely measured ones, most in nitrides, by 0.43 eV on average (at worst 1.15 too low). HSE06 did about as well. None was of a halogen or in HfO₂, ZrO₂ or Al₂O₃, and a measured barrier can include trapping or be along a harder direction. The search can miss a lower form or path. A second one, with other random starts and twice the effort, moved 3 of 97 barriers by over 0.1 eV. VASP, on the same structures, came within 0.02 eV of 18 r²SCAN barriers of closed-shell defects in hosts with a gap, on average, and 0.11 at worst.", "migration_barrier_eV": {"r2SCAN": 0.05, "HSE06": 0.05}, "r2SCAN_barrier_is_for_travel": "along [0 0 1]", "directions": {"about": "These are r²SCAN's as relaxed, and those by extent count from form A. Directions and planes are in the conventional cell, and stand for their equivalents, which together may span more dimensions than one path does. All but the lowest had a lighter search, and so are upper bounds.", "r2SCAN_barriers_by_extent_of_travel_eV": {"along [0 0 1]": 0.05}}, "path": {"about": "Structures and energies here are r²SCAN's as relaxed, before the final single points, and energies count from form A. A letter stands for all of a form's copies by symmetry, and a hop may be taken either way. Up to five of the lowest forms are listed, with those on the path. Other atoms than those named may lie well off their sites.", "forms": {"A": {"r2SCAN_energy_eV": 0.0, "is": "Ar between the sites. Nearest to the guest are 3 N at 2.58 Å, 3 Si at 2.74 Å, 6 N at 2.83 to 2.84 Å and at least 6 Si at 3.09 Å."}, "B": {"r2SCAN_energy_eV": 8.69, "is": "Ar between the sites. Nearest to the guest are 1 Si at 2.12 Å, 6 N at 2.25 to 2.46 Å and at least 5 Si at 2.42 to 2.62 Å."}, "C": {"r2SCAN_energy_eV": 8.77, "is": "Ar 0.7 Å from a site of N, with a displaced N atom 2.4 Å from it. Nearest to the guest are 3 Si at 2.36 to 2.53 Å and 8 N at 2.42 to 2.94 Å."}}, "hops": [{"hop": 1, "between": ["A", "A"], "largest_moves": "Ar by 1.4 Å", "r2SCAN_energies_along_it_eV": [0.0, 0.04, 0.05, 0.02, 0.0], "is_the_highest": true}], "a_sequence_of_hops_that_repeats": [1], "at_the_highest_saddle": "Nearest to the guest are 6 N at 2.64 Å, 6 Si at 2.84 Å and at least 6 N at 3.21 to 3.22 Å."}, "r2SCAN_as_relaxed_by_sites_in_the_supercell_eV": {"126": 0.05, "280": 0.05, "126, for the larger cell's form and saddle": 0.05}, "structures": {"about": "The cells are the host's r²SCAN ones. The atoms are those within 4.5 Å of the guest, in Å from it, as r²SCAN relaxed them. The saddle needn't lie beside the lowest form.", "space_group": "P6_3/m (176)", "conventional_cell_ang": [[7.605, 0.0, 0.0], [-3.803, 6.587, 0.0], [0.0, 0.0, 2.906]], "supercell_ang": [[0.0, 0.0, 14.528], [15.211, 0.0, 0.0], [-7.606, 13.173, 0.0]], "lowest_form": ["Ar 0.00 0.00 0.00", "N -1.12 2.32 0.00", "N -1.45 -2.13 0.00", "N 2.57 -0.19 0.00", "Si 0.21 -2.73 0.00", "Si -2.47 1.18 0.00", "Si 2.26 1.55 0.00", "N 1.05 -2.20 1.44", "N 1.39 2.01 1.44", "N -2.43 0.20 1.44", "N 1.05 -2.21 -1.44", "N -2.44 0.19 -1.44", "N 1.39 2.01 -1.44", "Si 2.46 -1.17 -1.45", "Si 2.46 -1.17 1.45", "Si -0.22 2.72 1.45", "Si -2.24 -1.55 1.45", "Si -0.22 2.72 -1.45", "Si -2.24 -1.55 -1.45", "N 2.39 -0.20 -2.89", "N -1.02 2.17 -2.89", "N 2.39 -0.20 2.89", "N -1.37 -1.97 2.89", "N -1.37 -1.97 -2.89", "N -1.02 2.17 2.89", "Si 0.22 -2.67 2.90", "Si 0.22 -2.67 -2.90", "Si -2.43 1.15 2.90", "Si 2.21 1.53 2.90", "Si -2.43 1.15 -2.90", "Si 2.21 1.53 -2.90", "N 0.00 -4.43 0.00", "N -3.84 2.21 0.00", "N 3.84 2.22 0.00"], "highest_saddle": ["Ar 0.00 0.00 0.00", "N 2.53 -0.19 -0.72", "N -1.10 2.29 -0.72", "N -1.43 -2.10 -0.72", "N -2.53 0.19 0.72", "N 1.10 -2.29 0.72", "N 1.43 2.10 0.72", "Si 2.26 1.55 -0.72", "Si -2.48 1.18 -0.72", "Si 0.21 -2.73 -0.72", "Si -2.26 -1.55 0.72", "Si -0.21 2.73 0.72", "Si 2.48 -1.18 0.72", "N -2.38 0.20 -2.16", "N 1.36 1.96 -2.16", "N 1.01 -2.16 -2.16", "N -1.36 -1.96 2.16", "N -1.01 2.16 2.16", "N 2.38 -0.20 2.16", "Si -2.22 -1.54 -2.17", "Si -0.22 2.69 -2.17", "Si 2.45 -1.15 -2.17", "Si -2.45 1.15 2.17", "Si 2.22 1.54 2.17", "Si 0.22 -2.69 2.17", "N 2.39 -0.21 -3.62", "N -1.38 -1.97 -3.62", "N -1.02 2.18 -3.62", "N -2.39 0.21 3.63", "N 1.38 1.97 3.63", "N 1.02 -2.18 3.63", "N -3.84 2.22 -0.73", "N 0.00 -4.43 -0.73", "N 3.84 2.22 -0.73", "N -3.84 -2.22 0.74", "N 3.84 -2.22 0.74", "N 0.00 4.43 0.74"]}, "warnings_in_any_run_including_those_set_aside": {"cutoff_below_recommended": "The cutoff of 420 eV is below the recommended 510 eV.", "neb_end_point": "The last end point is at least 0.505 eV higher than another geometry on the same side of the energy maximum, so the barrier from this end point is underestimated.", "lost_moment": "An atom or the cell lost its initial magnetic moment."}, "run_times": ["a first look at one charge, with several r²SCAN relaxations side by side, in our DFT code (127 atoms): 313 s on 16 vCPUs (AMD EPYC).", "a stretch of the search, which is many r²SCAN relaxations and elastic bands, in our DFT code, 3 runs (127 to 281 atoms): 739 to 2,457 s each on 16 vCPUs (AMD EPYC).", "r²SCAN single point, in our DFT code, 2 runs (127 atoms): 19 to 20 s each on 16 vCPUs (AMD EPYC).", "r²SCAN single point, at the higher cutoff and on the finer mesh, in our DFT code, 2 runs (281 atoms): 47 to 51 s each on 16 vCPUs (AMD EPYC).", "relaxations in r²SCAN and then in HSE06, in our DFT code (127 atoms): 138 s on 16 vCPUs (AMD EPYC).", "elastic bands in r²SCAN and then in HSE06, with their ends' relaxations, in our DFT code (127 atoms): 341 s on 16 vCPUs (AMD EPYC).", "HSE06 single point, in our DFT code (127 atoms): 89 s on 16 vCPUs (AMD EPYC).", "r²SCAN single points that test a closed shell against spin-polarised states, in our DFT code, 3 runs (127 to 281 atoms): 54 to 126 s each on 16 vCPUs (AMD EPYC)."]}